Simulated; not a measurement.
{"formula": "CoAsTe", "space_group": "Pbca", "property": "electric field gradients and quadrupole couplings", "method": {"name": "r²SCAN", "program": "dft", "known_error": "In our tests on 74 crystals, 83 quadrupole couplings of various elements lay typically 10% from the measured ones, and within 25% four times in five, though small ones can be far off."}, "notes": ["The gradients are for atoms at rest. Vzz is the tensor's principal value of largest size. A coupling is the size of eQVzz/h, for the isotope's tabulated quadrupole moment Q (Stone, IAEA, INDC(NDS)-0833, 2021).", "Spin–orbit coupling is left out, which can move the gradients at and beside Te. In our tests it moved some heavy elements' by next to nothing, and Bi's in Bi₂Se₃ by over half."], "caution": "The crystal's structure or ground state is in some doubt; see the notes after the results.", "values": {"sites": {"Co": {"Vzz_1e21_V_per_m2": -2.69, "asymmetry": 0.34, "isotope": "59Co", "quadrupole_coupling_size_MHz": 27.3, "highest_NQR_line_MHz": 5.78}, "As": {"Vzz_1e21_V_per_m2": 20.5, "asymmetry": 0.09, "Vzz_axis": "at 76° to its shortest bond (to Co)", "isotope": "75As", "quadrupole_coupling_size_MHz": 154, "highest_NQR_line_MHz": 77.3}, "Te": {"Vzz_1e21_V_per_m2": 17.3, "asymmetry": 0.45}}}, "structure": {"cell": {"a": 5.985, "b": 6.1, "c": 11.956}, "sites": [["Co", "8c", 0.0103, 0.1713, 0.1207], ["As", "8c", 0.1382, 0.6772, 0.5618], ["Te", "8c", 0.1208, 0.0552, 0.3214]], "relaxed_in": "r²SCAN", "starting_structure": "a guess, made by putting other elements into another crystal's structure, and relaxing or resizing it with learned potentials"}, "ground_state": {"method": "r²SCAN", "program": "dft", "energy_above_hull_meV_per_atom": 0, "magnetic_order": "none"}, "notes_on_the_results": {"notes": ["Among the atoms of As, Vzz lies along 4 different directions.", "By Löwdin's projections, As's p orbital along the axis of Vzz holds 0.98 electrons, and the two across it 1.27 each on average. These counts move charge from anions to cations, so they compare only between sites with like neighbours, and to about 0.03 electron. In our tests such counts followed large changes of a gradient, but not always those of about 10%.", "The remaining notes are on the crystal's structure and ground state.", "The ground state's band edges weren't searched for again with spin–orbit coupling, so its gap with that may be too wide.", "In r²SCAN, a gap as narrow as this crystal's is often half the real one, or less."]}, "run_times": {"this_property": ["r²SCAN single point with electric field gradients (24 atoms, 100 k-points): 17 s on 16 vCPUs (AMD EPYC).", "r²SCAN single point (24 atoms, 100 k-points): 29 s on 16 vCPUs (Intel Xeon).", "Together these used 12 vCPU-minutes."]}}